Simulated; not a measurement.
{"formula": "ZnV2O4", "space_group": "Cm", "property": "band gap and magnetic moments under pressure", "method": {"name": "r²SCAN+U (U = 1 eV on V), from cells of slightly less and more volume with the shape and atoms relaxed, at 0 K", "program": "dft", "known_error": "In our tests of r²SCAN on nine mostly stiff crystals without moments, the gap's dE/d ln V was on average 1.0 eV from the measured one and its dE/dP 7 meV per GPa, though a soft crystal's error per GPa can be many times that, and those tests say nothing of a magnet's slopes."}, "notes": ["The remaining notes are on the crystal's structure and ground state.", "In our tests on oxides, the gap in r²SCAN with a U missed measured ones by 0.5 eV on average, and was about as often too wide as too narrow.", "r²SCAN+U can choose the wrong magnetic order, or give one to a crystal that really has none.", "With a U, an order of the d orbitals can distort a crystal far more than it really does."], "values": {"gap_slope_with_pressure_meV_per_GPa": -10.2, "gap_slope_with_log_volume_eV": 1.96, "least_direct_gap_slope_with_log_volume_eV": 2.09, "log_moment_slope_with_log_volume": 0.24, "hydrostatic_bulk_modulus_GPa": 191}, "structure": {"cell": {"a": 10.318, "b": 5.943, "c": 5.945, "beta": 124.68}, "sites": [["Zn", "2a", 0, 0, 0], ["Zn", "2a", 0.3756, 0, 0.1257], ["V", "2a", 0.376, 0, 0.6326], ["V", "2a", 0.7542, 0, 0.26], ["V", "4b", 0.1278, 0.2474, 0.6302], ["O", "2a", 0.13, 0, 0.8544], ["O", "2a", 0.1337, 0, 0.4024], ["O", "2a", 0.6232, 0, 0.8663], ["O", "2a", 0.6251, 0, 0.3994], ["O", "4b", 0.3646, 0.2336, 0.8563], ["O", "4b", 0.3857, 0.2376, 0.3961]], "relaxed_in": "r²SCAN+U (U = 1 eV on V)", "starting_structure": "a calculated one from the Materials Project"}, "ground_state": {"method": "r²SCAN+U", "program": "dft", "energy_above_hull_meV_per_atom": 73, "band_gap_eV": 1.27, "magnetic_order": "antiferromagnetic"}, "notes_on_the_results": {"notes": ["With 2% less and more volume (steps of 0.02 in ln V), and the shape and atoms relaxed, in the same magnetic order, the pressure changes by +3.99 and −3.66 GPa, which is a bulk modulus of 191 GPa. Each 1% of volume changes a by 0.37%, b by 0.33% and c by 0.32%, and the angles too.", "The r²SCAN+U gap changes by −40 meV when squeezed and by +38 meV when stretched, so dE/d ln V is 1.96 eV and dE/dP is −10.2 meV per GPa.", "The least direct gap changes by −42 meV when squeezed and by +41 meV when stretched, so its dE/d ln V is 2.09 eV and its dE/dP is −10.9 meV per GPa.", "The integral of the spin density's size, which is 0.57 μB per atom, changes by −0.49% when squeezed and by +0.48% when stretched, so d ln m/d ln V is 0.24.", "The remaining notes are on the crystal's structure and ground state.", "The crystal's structure is within 0.1 Å of space group R3m.", "The crystal's relaxation began in space group R3m with 14 atoms in the primitive cell, and didn't keep that symmetry.", "The crystal lies 73 meV per atom above another structure of this formula, one from the Materials Project in space group I4_1/a."]}, "run_times": {"this_property": ["r²SCAN+U relaxation in a fixed cell, 9 runs (28 atoms, 147 k-points, spin-polarised): from 53 s (2 steps) to 1.8 min (5 steps) on 16 vCPUs (AMD EPYC), summing to 12 min.", "r²SCAN+U single point with band energies, 3 runs (28 atoms, 147 k-points, bands at 43 k-points, spin-polarised): 34 to 66 s each on 16 vCPUs (AMD EPYC), summing to 2.5 min.", "Together these used 4.0 vCPU-hours."]}}